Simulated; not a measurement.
{"formula": "Ca2Mg2Zn", "space_group": "Cmc2_1", "property": "relaxed structure and formation energy", "method": {"name": "r²SCAN", "program": "dft", "known_error": "On alloys and other crystals with few anions or none in our tests, it missed measured formation enthalpies by 0.05 eV per atom and volumes by 1.5% on average. Its competing phases and elements may have used any of our builds. Put on one zero, their energies agreed within 0.13 meV per atom in nine of ten, but about one magnetic run in fifty ended in another state."}, "notes": ["A learned potential took the relaxation's first steps, and DFT finished it. No distortion of lower symmetry was looked for, except any that an order of spins or orbitals brings, so the crystal may be unstable against one.", "The hull is built from a list of measured and predicted phases of these elements, in the same method. Most of those were relaxed by a learned potential and then loosely by DFT, which in a few left the potential's cell as it was.", "The states at the Fermi level are averaged over about 0.1 eV.", "A label such as Ca1 counts that element's sites, in the structure's order.", "The formation energy is relative to fcc Ca, hcp Mg and hcp Zn.", "Our list of phases has no other structure of this formula, so none was compared."], "structure": {"cell": {"a": 4.815, "b": 10.589, "c": 10.54}, "sites": [["Ca", "4a", 0, 0.098, 0], ["Ca", "4a", 0, 0.2019, 0.337], ["Mg", "4a", 0, 0.1723, 0.653], ["Mg", "4a", 0, 0.4888, 0.7455], ["Zn", "4a", 0, 0.3939, 0.007]], "relaxed_in": "r²SCAN", "before_relaxation": {"source": "a calculated one from the Alexandria database", "space_group": "Cmc2_1", "cell": {"a": 4.608, "b": 10.831, "c": 10.973}, "sites": [["Ca", "4a", 0, 0.0965, 0], ["Ca", "4a", 0, 0.1986, 0.3328], ["Mg", "4a", 0, 0.1805, 0.6443], ["Mg", "4a", 0, 0.4972, 0.7427], ["Zn", "4a", 0, 0.3932, 0.0025]]}}, "values": {"formation_energy_eV_per_atom": -0.126, "energy_above_hull_meV_per_atom": 53, "cohesive_energy_eV_per_atom": 1.94, "band_gap_eV": 0.0, "states_at_fermi_level_per_eV_per_atom": 0.58, "unenhanced_sommerfeld_coefficient_mJ_per_K2_per_mol_of_atoms": 1.36, "density_g_per_cm3": 2.4, "volume_Å3_per_atom": 26.87, "magnetic_order": "none", "dimensions_of_bonding": 3, "is_polar": true, "nearest_neighbours_Å": {"Mg–Zn": 2.8, "Ca–Zn": 3.13}, "neighbours": {"Ca1": "3 Zn (1 at 3.13 and 2 at 3.24 Å), 8 Mg at 3.29 to 3.79 Å and 4 Ca (1 at 3.61, 2 at 3.64 and 1 at 3.72 Å)", "Ca2": "2 Zn at 3.17 Å, 6 Mg at 3.29 to 3.41 Å and 4 Ca (1 at 3.61, 2 at 3.64 and 1 at 3.72 Å)", "Mg1": "2 Zn at 2.94 Å (110° apart), 3 Mg (2 at 3.24 and 1 at 3.49 Å) and 7 Ca at 3.29 to 3.78 Å", "Mg2": "2 Zn at 2.80 and 2.93 Å (174° apart), 3 Mg (2 at 3.24 and 1 at 3.49 Å) and 7 Ca at 3.29 to 3.79 Å [cuboctahedron]", "Zn": "4 Mg (1 at 2.80, 1 at 2.93 and 2 at 2.94 Å) and 5 Ca (1 at 3.13, 2 at 3.17 and 2 at 3.24 Å)"}, "lowest_mixture_of_other_formulas": [{"formula": "CaMg2", "space_group": "P6_3/mmc", "share_of_atoms": 0.6, "formation_energy_eV_per_atom": -0.131, "structure_is_from": "the Materials Project"}, {"formula": "CaZn", "space_group": "Pnma", "share_of_atoms": 0.4, "formation_energy_eV_per_atom": -0.252, "structure_is_by_analogy": true}], "energy_above_that_mixture_meV_per_atom": 53}, "notes_on_the_results": {"notes": ["No lower state came from starting with parallel or opposed spins."]}, "run_times": {"relaxation_and_ground_state": ["The learned potential PET-MAD, first guess at the structure, which DFT may not use (10 atoms): 14 s on 4 vCPUs (AMD EPYC).", "r²SCAN single point, 6 runs (10 atoms): from 20 s (144 k-points, light settings) to 59 s (48 k-points, spin-polarised) on 4 vCPUs, summing to 3.7 min.", "r²SCAN single point, 4 runs (spin-polarised, light settings): from 11 s to 34 s (both of those: 20 atoms, 72 k-points) on 16 vCPUs, summing to 81 s.", "r²SCAN relaxation, 2 runs (10 atoms, 5 steps): 12 s (180 k-points) and 15 s (384 k-points) on 16 vCPUs.", "r²SCAN single point with band energies (10 atoms, 180 k-points, bands at 160 k-points): 12 s on 16 vCPUs (AMD EPYC).", "Together these used 48 vCPU-minutes."]}}